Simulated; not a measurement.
{"step": "Rh(Me-amd)(CO)2* → Rh(CO)2* + Me-amd*", "covered_by": "CO*, 12 in the cell, or 7.6 a nm²", "abbreviations": {"Me-amd": "N,N'-dimethylacetamidinate, C4H9N2"}, "face": "Rh(111)", "about": "Part of a network of reactions for the thermal atomic layer deposition of Rh on itself. The slab was cut from the crystal at rev-vdW-DF2's lattice (a = 3.811 Å), and is 6.6 Å thick, with its lowest 50% of atoms held. In rev-vdW-DF2's tests of this slab with Cl, CO and an adatom, a finer k-mesh than the energies' moved an energy of adsorption by up to 0.01 eV (0.6%), a wider cell (where the site was the same) by 0.04 eV (2.1%), and more held layers by 0.06 eV (3.0%), where the percentages are of those energies' mean size. The clean slab has no moment in rev-vdW-DF2, but r²SCAN+rVV10 has a magnetic state that is 3 meV an atom lower, which isn't used.", "method": "Plane-wave PAW DFT in our DFT code. rev-vdW-DF2 made the structures and vibrations, from starts that learned potentials proposed, and r²SCAN+rVV10, optB88-vdW and RPBE are single points on those structures. optB88-vdW is close kin to rev-vdW-DF2, so their agreement shows little. RPBE has no dispersion, so it binds large fragments too weakly, to the slab and to each other. A star marks what is adsorbed. Energies are electronic, with no zero-point energy unless they say so. PET-MAD ran with D3 dispersion. The slab is Rh100, with its lowest 50 atoms held, in a cell of 1.57 nm² by 25 Å, with a dipole correction. Its k-mesh is 2×2 shifted for structures and 3×3 for energies, which are extrapolated from a Gaussian smearing of 0.2 eV. Each energy had a search for lower electronic states. rev-vdW-DF2's also tested for a magnet, and the other methods have spin only where it found one. In a bond or a structure the slab's atoms are marked (s) and the layer's (l), and z is from the slab's highest atom under the layer alone. Atoms count as bonded within 1.22 times the sum of their covalent radii plus 0.1 Å, and hollows of different stacking aren't told apart. Wavenumbers are with the slab held still, so by the reduced mass the stretch of a bond to one of its atoms is too low, by up to about half where that atom is much the lighter. The layer is held still too, so the stretch of a heavy atom's bond to one of its light atoms can be several times too low. The layer's copies are spectators, and whatever the equation names is added to them. Every structure has that same count, which stay whole on the slab but are arranged anew, and its energy is taken against the layer alone, as its own search arranged it, which needn't be the lowest way. What is added can squeeze the spectators into the rest of a small cell, which can cost more than on a wide face at this coverage. Only a metal atom that is added, bare or in a complex, may bond to spectators, and not if one of its ligands is their like. Any other bond to one counts as another species, and so as another step. Whether such a layer would form, or last at a process's temperature, isn't tested here. Each reactant and product is at its lowest found, in a cell of its own with the whole layer. But Rh(Me-amd)(CO)2* was sought by landing the free molecule, so a lower form may lie behind a barrier. A path may pass through such a form, and the values still count from the given one.", "the_layer_alone_in_rev-vdW-DF2": {"copies_by_their_bonds": {"C to 3 Rh": 9, "C to 1 Rh": 3}}, "search": "The learned potential PET-MAD began 32 scans, tried tops in 192 further arrangements of the spectators, and refined the lowest. DFT tried 3 of its lowest paths, and a lower one may exist. Moves between sites, of the spectators too, are taken to be faster than the step.", "known_errors": ["Against 15 barriers of small molecules on Ru, Rh, Ir and NiAl, derived from measurements (three are those of functionals that match molecular beams, one of them RPBE), the mean absolute error was 0.41 eV (46% of the mean size) in rev-vdW-DF2, 0.50 (55%) in r²SCAN+rVV10, 0.35 (39%) in optB88-vdW and 0.16 (18%) in RPBE. On average rev-vdW-DF2 put the 7 from the gas 0.56 eV (77%) too low, the 5 splittings on the surface 0.29 eV (31%) too low and the 3 recombinations 0.28 eV (22%) too high. In rev-vdW-DF2, 29 differences between them of over 0.2 eV (0.87 on average) were 58% off, and 86% had the right sign. So rev-vdW-DF2 missed our pass mark (0.2 eV and 25%, with differences under 50% off and 85% right in sign). RPBE met it. Trends between faces are barely tested. No measured case had a halogen, a precursor or a large ligand, or was on Mo or a silicide.", "In all 26 whole reactions that were checked against tabulated enthalpies (of metal halides, carbonyls and RuO₄), all four methods put the way from the gaseous precursor to the film too far uphill, by a mean 1.6 to 1.9 eV a molecule (47% to 57% of the mean size). Their spread doesn't show this error, and how it's shared among the steps is unknown.", "That check is of clean faces. Among spectators only two values were checked, water's binding among O on Ru and CO's barrier to burning among O on Rh (with 0.44 of a layer, against the measured 0.5), and the mean absolute error was 0.18 eV (20% of the mean size) in rev-vdW-DF2, 0.33 (37%) in r²SCAN+rVV10, 0.18 (21%) in optB88-vdW and 0.27 (30%) in RPBE. These are too few for a pass.", "A lower arrangement may exist. A fragment that is no step's reactant has seldom had such a start.", "Of 161 random states and tops on covered faces, a search twice as long from another seed found one lower by over 0.1 eV for 29 (18%), by 1.12 eV at most, and only a higher one for 25. It found one for 1 of the 2 that had none.", "In 14 random cases with no spin in the narrower cells, VASP's r²SCAN+rVV10 gave the saddles' heights over their two ends within 0.008 eV of this program's on average (1.0% of their mean size), and 0.04 eV at worst."], "outcome": "The top is a saddle that was converged on DFT's forces, with a negative curvature along its mode. DFT relaxations from its two sides gave the structures before and after it. Those could stop at 0.05 eV/Å, so either may be a shelf and no true minimum.", "top_above_the_reactants_eV": {"covered": {"rev-vdW-DF2": 0.42, "r²SCAN+rVV10": 0.62, "optB88-vdW": 0.31, "RPBE": 0.02, "range": "0.60 eV, 175% of their mean size (0.31 eV without RPBE)"}, "clean": {"r²SCAN+rVV10": 0.3, "optB88-vdW": 0.26, "RPBE": 0.38}}, "top_above_the_free_molecule_eV": {"covered": {"rev-vdW-DF2": -2.21, "r²SCAN+rVV10": -2.9, "optB88-vdW": -2.29, "RPBE": 1.49, "range": "4.39 eV, 198% of their mean size (0.69 eV without RPBE)", "signs": "differ, but only by RPBE's"}, "clean": {"rev-vdW-DF2": -3.29, "r²SCAN+rVV10": -3.93, "optB88-vdW": -3.25, "RPBE": -0.59}}, "rise_of_the_top_from_the_clean_face_eV": {"rev-vdW-DF2": 1.08, "r²SCAN+rVV10": 1.03, "optB88-vdW": 0.97, "RPBE": 2.08, "range": "1.11 eV, 86% of their mean size (0.11 eV without RPBE)", "signs": "agree"}, "rates": {"about": "By transition-state theory, at kT/h over the highest in free energy of the top and the two sides, with no tunnelling, diffusion or count of equivalent paths. Where two fragments meet, a constant is per site, and is to be multiplied by both coverages. The adsorbate's atoms vibrate harmonically on a rigid slab, with imaginary modes and those under 50 cm⁻¹ raised to that, which understates the entropy of what is loosely bound. They leave out the layer's own vibrations and the entropy of its arrangements. The products apart have no energy here, so no rise to them is counted.", "°C": [200, 300, 400], "forward": {"rev-vdW-DF2_zero_point_change_to_the_top_eV": -0.05, "rev-vdW-DF2_prefactor_over_the_top_at_300_°C_per_s": "8.4e+13", "log10_rate_constant_per_s": {"rev-vdW-DF2": [9.8, 10.6, 11.2], "r²SCAN+rVV10": [7.7, 8.9, 9.7], "optB88-vdW": [11.0, 11.6, 12.0], "RPBE": [13.0, 13.1, 13.1], "range": [5.3, 4.2, 3.4], "range_without_RPBE": [3.3, 2.7, 2.3]}}, "from_the_gas": {"about": "Of an ideal gas that is trapped at every collision, and then either leaves or takes this step, on 15 sites a nm². It assumes a free way to where the path begins, which may be a ready hole in the layer, so the real chance may be orders of magnitude lower.", "collisions_per_site_and_s_at_10_Pa": [5200.0, 4700.0, 4300.0], "log10_chance_per_collision_if_the_way_in_is_free": {"rev-vdW-DF2": [0.0, 0.0, 0.0], "r²SCAN+rVV10": [0.0, 0.0, 0.0], "optB88-vdW": [0.0, 0.0, 0.0], "RPBE": [-25.9, -22.9, -20.8], "range": [25.9, 22.9, 20.8], "range_without_RPBE": [0.0, 0.0, 0.0]}}}, "in_rev-vdW-DF2": {"apart": {"Rh(Me-amd)(CO)2*": "Rh to 3 Rh; N to 1 Rh (×2); C to 3 Rh; C to 1 Rh"}, "along_the_path": {"before": {"eV_against_the_top_on_the_structures_mesh": -0.34, "parting_Rh1–N12_Å": 2.38, "bonded": "Rh to 3 Rh; H to 1 Rh; N to 2 Rh; N to 1 Rh; C to 1 Rh"}, "top": {"eV_against_the_top_on_the_structures_mesh": 0.0, "parting_Rh1–N12_Å": 3.33, "bonded": "Rh to 4 Rh; N to 2 Rh; N to 1 Rh; C to 1 Rh"}, "after": {"eV_against_the_top_on_the_structures_mesh": -0.09, "parting_Rh1–N12_Å": 3.76, "bonded": "Rh to 3 Rh; N to 2 Rh; N to 1 Rh; C to 1 Rh"}}, "at_the_top": {"bonds_to_the_slab_Å": {"Rh1–Rh(s)": [2.53, 2.69, 3.07, 3.13], "N6–Rh(s)": [2.12, 2.22], "N12–Rh(s)": [2.05], "C17–Rh(s)": [2.04]}, "own_bonds_Å": {"C2–N6": 1.48, "N6–C7": 1.39, "C7–C8": 1.5, "C7–N12": 1.31, "N12–C13": 1.47, "Rh1–C17": 1.92, "C17–O18": 1.18, "Rh1–C19": 1.88, "C19–O20": 1.15}, "bader_charge_e": -0.05, "bader_charges_e": {"Rh1": 0.27, "C2": 0.3, "N6": -0.97, "C7": 0.95, "C8": 0.02, "N12": -1.07, "C13": 0.32, "C17": 0.85, "O18": -1.07, "C19": 0.96, "O20": -1.08}, "work_function_eV": {"the_layer_alone": 6.87, "with_it": 6.05}, "wavenumbers_cm-1": "44i 38 58 67 93 99 124 138 143 155 172 205 221 240 250 287 304 332 344 366 368 376 419 450 452 489 514 535 602 788 939 992 1008 1054 1062 1080 1108 1118 1256 1347 1355 1373 1394 1401 1411 1424 1434 1454 1504 1800 1995 2755 2933 2949 2968 3004 3035 3042 3060 3082", "to_the_nearest_spectators_Å": ["H3–O(l) 2.51", "H14–O(l) 2.52", "H14–O(l) 2.55"], "structure_Å": "Rh1 0.00 0.00 2.04; C2 -0.85 4.00 2.49; H3 -1.46 3.23 2.99; H4 -1.54 4.54 1.80; H5 -0.50 4.76 3.20; N6 0.27 3.39 1.74; C7 1.26 2.85 2.55; C8 1.13 2.95 4.05; H9 1.44 3.96 4.37; H10 1.78 2.22 4.55; H11 0.11 2.78 4.38; N12 2.34 2.37 1.98; C13 3.44 1.92 2.83; H14 4.28 1.62 2.20; H15 3.80 2.73 3.48; H16 3.15 1.05 3.44; C17 -1.91 -0.20 1.93; O18 -2.82 -0.37 2.66; C19 0.24 -0.56 3.82; O20 0.34 -0.93 4.91; Rh(s) -1.65 0.01 -0.09; Rh(s) -0.22 -2.27 -0.01; Rh(s) 1.15 0.00 -0.22; Rh(s) -0.22 2.33 -0.03; Rh(s) 1.07 4.63 0.08; Rh(s) 2.49 2.31 -0.06; O(l) -3.93 3.12 2.54; O(l) 5.11 -0.74 2.54; O(l) 6.38 3.01 2.54"}}, "notes": ["The two faces' tops are bound in unlike ways, so their difference includes a change of path.", "In RPBE the reactant lies above the free molecule at this structure, so barriers and rates from that state mean little there."], "doubts": ["The barrier to getting through the layer from the gas has no estimate here, and may be what limits this step."], "notes_on_the_results": {"doubts": ["Rh(Me-amd)(CO)2* on the clean face has a ligand that touches its Rh only by another atom than the usual C, which is 2.60 Å away."]}, "run_times": ["a search for a fragment's layers with the learned potential PET-MAD (162 atoms): 3,281 s on 16 vCPUs (AMD EPYC).", "anneals by molecular dynamics, and relaxations with a learned potential, and not DFT (124 atoms): 139 s on one shared H100.", "relaxations with a learned potential, and not DFT (124 atoms): 2 s on one shared H100.", "rev-vdW-DF2 relaxation of a slab in our DFT code, 4 runs (124 atoms): 182 to 451 s each on 16 vCPUs (AMD EPYC, Intel Xeon).", "rev-vdW-DF2 single point on a slab in our DFT code, with a search for lower electronic states, 3 runs (124 to 144 atoms): 210 to 3,086 s each on 16 vCPUs (Intel Xeon).", "a search for a fragment's poses with the learned potential PET-MAD (120 atoms): 2,304 s on 16 vCPUs (AMD EPYC).", "a search for a step's saddles with the learned potential PET-MAD, 2 runs (120 to 144 atoms): 2,826 to 3,266 s each on 16 vCPUs (AMD EPYC, Intel Xeon).", "a search for a fragment's poses among spectators with the learned potential PET-MAD (144 atoms): 1,912 s on 16 vCPUs (Intel Xeon).", "rev-vdW-DF2 search for a saddle and its ends in our DFT code, with the learned potential PET-MAD choosing the steps (144 atoms): 2,341 s on 16 vCPUs (Intel Xeon).", "r²SCAN+rVV10 single point on a slab in our DFT code, with a search for lower electronic states, 2 runs (124 to 144 atoms): 574 to 1,480 s each on 16 vCPUs (AMD EPYC, Intel Xeon).", "optB88-vdW single point on a slab in our DFT code, with a search for lower electronic states, 2 runs (124 to 144 atoms): 226 to 529 s each on 16 vCPUs (AMD EPYC, Intel Xeon).", "RPBE single point on a slab in our DFT code, with a search for lower electronic states, 2 runs (124 to 144 atoms): 93 to 94 s each on 16 vCPUs (AMD EPYC).", "rev-vdW-DF2 force constants of an adsorbate by finite differences in our DFT code, 4 runs (144 atoms): 1,146 to 2,362 s each on 16 vCPUs (AMD EPYC, Intel Xeon)."]}